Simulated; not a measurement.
{"formula": "CuBSeS", "space_group": "Cc", "property": "electronic permittivity and Born charges", "method": {"name": "HSE06 perturbation theory, with the ions held, on the structure from r²SCAN", "program": "dft", "known_error": "In our tests of HSE06 on 19 crystals without moments, the electronic permittivity was typically 2% from the measured one, and at worst 35% too low."}, "notes": ["Those differ slightly, which adds to the error of any difference between the runs, and can by itself fail a check.", "The indices and the reflectance, at normal incidence, hold well below the gap and above the vibrations, and the polarisability is by Clausius and Mossotti's relation. A single permittivity is a mean over directions, and the single index and the reflectance follow from the mean electronic permittivity. The principal indices are listed lowest first, and the birefringence is their spread.", "Tensors have x along a and y in the plane of a and b, and a Born tensor is that of the atom at its site's listed position, with a row for each direction of the field.", "The structure's stability wasn't tested in HSE06.", "The remaining notes are on the crystal's structure and ground state.", "r²SCAN puts Cu's and Ag's filled d levels too high, so such a compound's gap is typically 0.6 to 1.1 eV too narrow, and can close."], "caution": "Some of these results are doubtful; see the notes after them.", "values": {"electronic_permittivity": 7.4, "refractive_index": 2.72, "principal_refractive_indices": [2.672, 2.73, 2.76], "birefringence": 0.088, "reflectance_below_the_gap": 0.214, "electronic_polarisability_Å3_per_formula_unit": 10.0, "electronic_permittivity_tensor": [[7.48, 0, 0.22], [0, 7.45, 0], [0.22, 0, 7.28]], "born_charges_e": [{"site": "Cu", "mean": 0.67, "tensor": [[0.76, 0.08, -0.05], [-0.13, 0.76, -0.12], [-0.06, -0.12, 0.49]]}, {"site": "B", "mean": 1.71, "tensor": [[1.63, -0.11, 0.02], [0.09, 1.64, 0.08], [0.07, 0.01, 1.85]]}, {"site": "Se", "mean": -1.07, "tensor": [[-1.11, 0.19, -0.34], [0.25, -1.11, 0.29], [-0.31, 0.19, -0.99]]}, {"site": "S", "mean": -1.31, "tensor": [[-1.28, -0.24, 0.37], [-0.2, -1.29, 0.39], [0.3, 0.39, -1.35]]}]}, "structure": {"cell": {"a": 7.272, "b": 7.272, "c": 5.846, "beta": 127.08}, "sites": [["Cu", "4a", 0, 0.137, 0], ["B", "4a", 0.0228, 0.385, 0.5011], ["Se", "4a", 0.165, 0.1479, 0.7502], ["S", "4a", 0.1161, 0.4019, 0.2516]], "relaxed_in": "r²SCAN", "starting_structure": "a calculated one from the Open Quantum Materials Database"}, "ground_state": {"method": "r²SCAN", "program": "dft", "energy_above_hull_meV_per_atom": 35, "magnetic_order": "none"}, "notes_on_the_results": {"notes": ["The field's k-mesh was a little too coarse. So HSE06's response is corrected by two thirds of the change that r²SCAN shows from that mesh to a converged one, since HSE06's electronic permittivity changed by about that share in our tests. Uncorrected, the mean electronic permittivity is 7.32."]}, "run_times": {"this_property": ["HSE06 single point (8 atoms, 32 k-points): 12 s on 16 vCPUs (AMD EPYC).", "HSE06 DFPT permittivity and Born charges with their ground state, 2 runs (8 atoms): 5.4 min (32 k-points) and 16 min (128 k-points) on 16 vCPUs (AMD EPYC).", "r²SCAN DFPT permittivity and Born charges with their ground state (8 atoms, 128 k-points): 1.8 min on 16 vCPUs (AMD EPYC).", "r²SCAN DFPT permittivity and Born charges with their ground state (8 atoms, 120 k-points, further k-points of its own for the field's response): 25 s on 16 vCPUs (AMD EPYC).", "Together these used 6.3 vCPU-hours."]}}